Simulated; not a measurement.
{"formula": "Cu3VTe3S", "space_group": "R3m", "property": "point defect", "of": {"defect": "S on Te's site"}, "method": {"name": "HSE06 supercell at one k-point, with the atoms held where r²SCAN left them after a search in PBEsol, and corrected for its size", "program": "VASP 6.6.1, with our DFT code for the band gap and the permittivities, and pydefect 0.10.1 for the correction"}, "notes": ["Charges from +2 to −2 were calculated, in a supercell of 48 atoms whose images lie 9.9 Å apart. There, at one mean-value k-point, away from Γ, VASP relaxed 15 defect structures with PBEsol, and then, with r²SCAN, the best at each charge that the defect held. A relaxation stops, often at its first step in the second functional, once it is predicted to gain under 4 meV more in the first or 8 meV in the second, and that gain is counted. One that runs out of steps may have up to 50 meV left. The size correction (after Kumagai and Oba) uses a static permittivity of 9.6 to 10.3 by axis.", "An electron that might trap itself beside it wasn't sought. Only the nearest neighbours are listed, so longer bonds may be left out.", "The remaining notes are on the crystal's structure and ground state.", "r²SCAN puts Cu's and Ag's filled d levels too high, so such a compound's gap is typically 0.6 to 1.1 eV too narrow, and can close."], "structure": {"cell": {"a": 8.055, "c": 10.308}, "sites": [["Cu", "9b", 0.1599, 0.8401, 0], ["V", "3a", 0, 0, 0.1677], ["Te", "9b", 0.1727, 0.8273, 0.2496], ["S", "3a", 0, 0, 0.9538]], "relaxed_in": "r²SCAN", "starting_structure": "a calculated one, made by putting other elements into a structure from the Materials Project or the Crystallography Open Database and relaxing it with the learned potential PET-OMat"}, "values": {"host_band_gap_eV": 1.05, "stable_charges": [0], "transition_levels": []}, "ground_state": {"method": "r²SCAN", "program": "our DFT code", "energy_above_hull_meV_per_atom": 3, "magnetic_order": "none"}, "notes_on_the_results": {"notes": ["VASP then ran HSE06 on one of the defect's structures and on the perfect cell, with the atoms held. Those are the states that were stable in r²SCAN or might become so, and the hybrid hasn't tested any other charge. The valence-band top is the perfect cell's highest level, moved by r²SCAN's step from its k-point to the true top, and the gap of 1.0 eV is HSE06's by our DFT code. These values leave out spin–orbit coupling, which narrows the ground state's gap by 0.04 eV.", "The defect is neutral at every Fermi level, with no level found in the gap. No positive state was found to be stable in the gap. No negative state was found to be stable in the gap.", "Counting from the valence-band top, the study from r²SCAN's energies, in the same gap, has no level in the gap.", "At a charge of 0, it has 1 V at 2.21 Å and 3 Cu at 2.32 Å, where Te had 1 V at 2.55 Å and 3 Cu at 2.57 Å, and lies 0.3 Å off the site."], "on_the_method": {"known_error": "This sort of defect wasn't checked systematically, but donors' levels deeper than 0.1 eV were 0.3 eV from measured ones on average, and anion vacancies' 0.5 eV."}}, "run_times": {"this_property": ["Our DFT code, HSE06 single point with band energies (8 atoms, 108 k-points, bands at 5 k-points): 1.9 min on 16 vCPUs (Intel Xeon).", "Our DFT code, HSE06 single point (8 atoms, 108 k-points): 52 s on 16 vCPUs (Intel Xeon).", "Our DFT code, r²SCAN single point with band energies (8 atoms, 108 k-points, bands at 4 k-points): 13 s on 4 vCPUs (Intel Xeon).", "Our DFT code, r²SCAN DFPT Γ-point phonons, permittivity and Born charges with their ground state (8 atoms, 112 k-points, 250-point k-mesh for the density and further k-points of its own for the field's response): 66 s on 16 vCPUs (AMD EPYC).", "pydefect, finite-size charge corrections, 12 runs: 2 to 4 s each on 4 vCPUs, summing to 37 s.", "Its runs, timed or not, include those on the perfect crystal, and the semilocal search for the defect's structures."]}}